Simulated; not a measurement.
{"formula": "Zr3O3N2", "space_group": "Cmcm", "property": "point defect", "of": {"defect": "Dy on Zr's site", "site": ["Zr", "4c", 0, 0.1909, 0.25]}, "method": {"name": "HSE06 supercell at one k-point, with the atoms held where r²SCAN left them after a search in PBEsol, and corrected for its size, with the 4f electrons of Dy held in the core, as many as Dy³⁺ has", "program": "VASP 6.6.1, with our DFT code for the band gap and the permittivities, and pydefect 0.10.1 for the correction", "known_error": "This sort of defect wasn't checked systematically, but donors' levels deeper than 0.1 eV were 0.3 eV from measured ones on average, and anion vacancies' 0.5 eV; any level at which the 4f shell of Dy gains or loses an electron is missing, and so is any charge that needs one; it binds localised holes less deeply than our study in r²SCAN, by up to 2 eV in the widest gaps."}, "notes": ["Charges from +1 to −1 were calculated, in a supercell of 80 atoms whose images lie 10.6 Å apart. There, at one mean-value k-point, away from Γ, VASP relaxed eleven defect structures with PBEsol, and then, with r²SCAN, the best at each charge that the defect held. A relaxation stops, often at its first step in the second functional, once it is predicted to gain under 4 meV more in the first or 8 meV in the second, and that gain is counted. One that runs out of steps may have up to 50 meV left. The size correction (after Kumagai and Oba) uses a static permittivity of 13 to 25 by axis. Of two sites it is on the one that is lowest at a charge of −1, by 0.25 eV in PBEsol. Its other charges were started only there, and on another site its levels may differ.", "The 4f electrons of Dy are held in the core, so any band edge, level or trapping that they would bring is left out.", "Only the nearest neighbours are listed, so longer bonds may be left out.", "The remaining notes are on the crystal's structure and ground state.", "The gap in r²SCAN is typically 20 to 30% too narrow, by our tests."], "caution": "Some of these results are doubtful; see the notes after them.", "structure": {"cell": {"a": 4.048, "b": 10.643, "c": 10.646}, "sites": [["Zr", "4c", 0, 0.1909, 0.25], ["Zr", "8f", 0, 0.1434, 0.5577], ["O", "4c", 0, 0.753, 0.25], ["O", "8f", 0, 0.0436, 0.1156], ["N", "8f", 0, 0.2987, 0.0789]], "relaxed_in": "r²SCAN", "starting_structure": "a calculated one from the Materials Project"}, "values": {"host_band_gap_eV": 4.08, "stable_charges": [0, -1], "further_charges_may_be_stable": true, "transition_levels": [{"charges": "0/-1", "above_valence_band_eV": 0.41, "below_conduction_band_eV": 3.67}]}, "ground_state": {"method": "r²SCAN", "program": "our DFT code", "energy_above_hull_meV_per_atom": 7, "magnetic_order": "none"}, "notes_on_the_results": {"notes": ["VASP then ran HSE06 on two of the defect's structures and on the perfect cell, with the atoms held. Those are the states that were stable in r²SCAN or might become so, and the hybrid hasn't tested any other charge. The valence-band top is the perfect cell's highest level, moved by r²SCAN's step from its k-point to the true top, and the gap of 4.1 eV is HSE06's by our DFT code.", "As the Fermi level rises through the gap, the defect's charge goes from 0 to −1. (0/−1) lies 0.41 eV above the valence-band top and 3.67 eV below the conduction-band bottom. No positive state was found to be stable in the gap (but no starting structure put a second hole into the first one's distortion).", "Counting from the valence-band top, the study from r²SCAN's energies, in the same gap, has (0/−1) at 0.45 eV. That study's energy at a charge of 0 isn't plain r²SCAN's, whose self-interaction tends to spread a carrier. The trapped hole's energy is taken from its orbital, as calculated in the same structure without that carrier.", "At a charge of −1, it has 4 O at 2.19 to 2.24 Å and 2 N at 2.30 Å, where Zr had 4 O at 2.13 Å and 2 N at 2.15 Å. At a charge of 0, with one unpaired electron and 51% of the atoms' spin on one N, it has 4 O at 2.16 to 2.25 Å and 2 N at 2.30 Å, where Zr had 4 O at 2.13 Å and 2 N at 2.15 Å.", "With self-interaction taken out, the study in r²SCAN traps a hole 0.45 eV from the valence-band top, at a charge of 0. Methods can differ by half an eV or more on such a carrier, even on one structure.", "HSE06 often makes so wide a gap too narrow, by a few tenths of an eV or, in the widest, by over 2 eV, so levels may lie further from one edge or both than is given, and one just inside the true gap may be missed.", "Another form of this crystal is 4 meV per atom lower, so this one may be unstable to a distortion that this supercell can't hold."]}, "run_times": {"this_property": ["Our DFT code, r²SCAN single point (16 atoms, 48 k-points): 5 s on 4 vCPUs (AMD EPYC 9R45).", "Our DFT code, HSE06 single point with band energies (16 atoms, 24 k-points, bands at 2 k-points): 43 s on 16 vCPUs (Intel Xeon).", "Our DFT code, r²SCAN single point with band energies (16 atoms, 96 k-points, bands at 4 k-points): 10 s on 4 vCPUs (AMD EPYC 9R45).", "Our DFT code, r²SCAN DFPT Γ-point phonons, permittivity and Born charges with their ground state (16 atoms, 48 k-points, further k-points of its own for the field's response): 45 s on 16 vCPUs (AMD EPYC).", "pydefect, finite-size charge corrections, 17 runs: 2 to 7 s each on 4 vCPUs, summing to 52 s.", "Its runs, timed or not, include those on the perfect crystal, and the semilocal search for the defect's structures."]}}